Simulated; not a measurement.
{"formula": "Ca2NiIrSn4", "space_group": "Amm2", "property": "electric field gradients and quadrupole couplings", "method": {"name": "r²SCAN", "program": "our DFT code", "known_error": "These runs use's own PAW data, which differ from the ground state's."}, "notes": ["The gradients are for atoms at rest. Vzz is the tensor's principal value of largest size. A coupling is the size of eQVzz/h, for the isotope's tabulated quadrupole moment Q (Stone, IAEA, INDC(NDS)-0833, 2021). A site's number counts its element's sites in the structure's order.", "Spin–orbit coupling is left out, which can move the gradients at and beside Ir and Sn. In our tests it moved some heavy elements' by next to nothing, and Bi's in Bi₂Se₃ by over half."], "structure": {"cell": {"a": 7.447, "b": 4.292, "c": 10.977}, "sites": [["Ca", "2a", 0, 0, 0], ["Ca", "2b", 0.5, 0, 0.1293], ["Ni", "2a", 0, 0, 0.2739], ["Ir", "2b", 0.5, 0, 0.8534], ["Sn", "4c", 0.1985, 0, 0.7086], ["Sn", "4c", 0.2913, 0, 0.4141]], "relaxed_in": "r²SCAN", "starting_structure": "a calculated one from the Open Quantum Materials Database"}, "values": {"sites": {"Ca1": {"Vzz_1e21_V_per_m2": 1.76, "asymmetry": 0.74, "isotope": "43Ca", "quadrupole_coupling_size_MHz": 1.74, "highest_NQR_line_MHz": 0.35}, "Ca2": {"Vzz_1e21_V_per_m2": -3.32, "asymmetry": 0.65, "isotope": "43Ca", "quadrupole_coupling_size_MHz": 3.28, "highest_NQR_line_MHz": 0.671}, "Ni": {"Vzz_1e21_V_per_m2": 2.53, "asymmetry": 0.16, "isotope": "61Ni", "quadrupole_coupling_size_MHz": 9.92, "highest_NQR_line_MHz": 4.98}, "Ir": {"Vzz_1e21_V_per_m2": -10.7, "asymmetry": 0.68, "Vzz_axis": "along b", "isotope": "191Ir", "quadrupole_coupling_size_MHz": 211, "highest_NQR_line_MHz": 113}, "Sn1": {"Vzz_1e21_V_per_m2": 11.8, "asymmetry": 0.42}, "Sn2": {"Vzz_1e21_V_per_m2": 17.8, "asymmetry": 0.21}}}, "ground_state": {"method": "r²SCAN", "program": "our DFT code", "energy_above_hull_meV_per_atom": 11, "magnetic_order": "none"}, "notes_on_the_results": {"notes": ["By Löwdin's projections in our DFT code, Ir's d orbitals hold 8.26 electrons, and dxy + dx²−y² − (dxz + dyz)/2 − dz² is −0.05, with z along the axis of Vzz. These counts move charge from anions to cations, so they compare only between sites with like neighbours, and to about 0.03 electron. A positive imbalance makes Vzz more positive, but uneven p orbitals, which aren't counted, often outweigh it.", "The gradient at Ir is less sure than the known error says.", "The gradient at Ni is less sure than the known error says. In our repeats of gradients over 0.3 × 10²¹ V/m² that passed our other checks, our DFT code's and VASP's sizes differed by over a quarter at 17 of 48 sites of Ni, against 4% of the sites of most other elements.", "At Ca1, Ca2, Ni, Sn1 and Sn2, a coarser mesh of k-points may change the gradient by up to a quarter, or by 0.04 × 10²¹ V/m² where it is small."]}, "run_times": {"this_property": ["Our DFT code, r²SCAN single point with electric field gradients (8 atoms, 2,240 k-points): 2.0 min on 4 vCPUs (Intel Xeon).", "Our DFT code, r²SCAN single point with electric field gradients on a coarser k-mesh as a check (8 atoms, 1,080 k-points): 82 s on 4 vCPUs (Intel Xeon).", "Our DFT code, r²SCAN single point (8 atoms, 540 k-points): 49 s on 4 vCPUs (AMD EPYC).", "Together these used 17 vCPU-minutes."]}}